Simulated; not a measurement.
{"formula": "La2AlGe2", "space_group": "C2/c", "property": "plasma frequency and Fermi velocity", "method": {"name": "r²SCAN", "program": "The DFT code and BoltzTraP2 26.3.1", "known_error": "In our tests on 28 metals, its plasma frequencies missed the measured ones by 13% in the median and were mostly too high, most of all in the magnets Fe and FeSn, at 1.7 and 2.6 times the measured."}, "notes": ["BoltzTraP2 interpolated the bands from 1691 irreducible k-points. The sums over the Fermi surface are at 300 K, without spin–orbit coupling. The plasma frequency is Drude's, unscreened. All electrons are taken to have one mean free path λ, which isn't calculated. Correlations that make electrons heavier are left out.", "These are the figures of the magnetic order that is given, and can change much with that order."], "caution": "The crystal's structure or ground state is in some doubt; see the notes after the results.", "values": {"plasma_frequency_eV": 2.82, "rms_fermi_velocity_1e5_m_per_s": 3.98, "resistivity_times_mean_free_path_1e-16_ohm_m2": 28.8, "lowest_plasma_frequency_eV": 1.85, "highest_plasma_frequency_eV": 3.65, "resistivity_times_mean_free_path_along_best_axis_1e-16_ohm_m2": 19.2, "resistivity_times_mean_free_path_along_worst_axis_1e-16_ohm_m2": 50.8, "spin_polarisation_of_current_percent": -21}, "structure": {"cell": {"a": 10.604, "b": 5.965, "c": 8.025, "beta": 104.54}, "sites": [["La", "8f", 0.1468, 0.1268, 0.1472], ["Al", "4e", 0, 0.6448, 0.25], ["Ge", "8f", 0.1329, 0.3733, 0.4975]], "relaxed_in": "r²SCAN", "starting_structure": "a calculated one, made by putting other elements into a structure from the Materials Project or the Crystallography Open Database and relaxing it with the learned potential PET-OMat"}, "ground_state": {"method": "r²SCAN", "program": "dft", "energy_above_hull_meV_per_atom": 58, "magnetic_order": "ferromagnetic"}, "notes_on_the_results": {"notes": ["The plasma frequency is 3.65 eV along a, 2.65 along b and 1.85 normal to the ab plane, with a root mean square of 2.82.", "The resistivity times λ is 19.2 × 10⁻¹⁶ Ω m² at 2° from a, 31.1 along b and 50.8 at 2° from the normal to the ab plane, with a harmonic mean of 28.8.", "The mean plasma frequency is 1.78 eV for the majority spin and 2.19 eV for the minority spin, which add in squares. In these sums the two spins have 0.26 and 0.22 states per eV and atom, with root-mean-square velocities of 3.41 and 4.56 × 10⁵ m/s. With one relaxation time, the current's spin polarisation is 21%, in favour of the minority spin.", "The remaining notes are on the crystal's structure and ground state.", "Learned potentials relaxed some other structures of this formula and put them higher, and DFT didn't calculate them, so one may still be lower.", "DFT often gives a metal weak moments that the real one lacks, so this one's may not be real."]}, "run_times": {"this_property": ["r²SCAN single point with band energies, 8 runs (10 atoms, 400 k-points, spin-polarised): from 43 s (bands at 88 k-points) to 1.7 min (bands at 642 k-points) on 16 vCPUs (AMD EPYC), summing to 9.2 min.", "BoltzTraP2, band interpolation and Boltzmann transport, 4 runs (10 atoms, 9 bands): from 3 s (88 irreducible k-points) to 18 s (1,691 irreducible k-points) on 4 vCPUs (AMD EPYC), summing to 31 s.", "Together these used 2.5 vCPU-hours."]}}